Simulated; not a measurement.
{"material": "amorphous SiO₂/largely crystalline HfO₂ with an oxide layer of 50% Ac and 50% Ge", "family": "dipole layers between amorphous silica and largely crystalline hafnia", "design": {"dopant": "Ge", "codopant": "Ac", "share": 50}, "added_cations_1e14_per_cm2": {"Ac": 3.63, "Ge": 3.63}, "method": "Learned potentials made this structure. NEP89 quenched the two films, and PET-MAD relaxed them, and then, with every mass set to 25 u, melted the middle of the stack at 5000 K, held it at 3200 K for 4.5 ps, cooled it to 1400 K in 9 ps and then to 100 K, and relaxed it. r²SCAN at 500 eV (PAW, Γ point, dipole correction) then relaxed it for up to 12 steps, towards 0.12 eV/Å. Atoms tagged 0 stayed where the potentials put them, and those tagged 2 moved as one body. The undoped stacks' and crystalline oxides' values were calculated beforehand in the DFT code, with the same PAW files. A threshold shift is the vacuum step of a blank, which is the same stack with a layer of HfO₂, less this stack's.", "check_against_measurements": "This method missed its check: for six elements, differences between mean shifts were 0.32 V off, where 0.25 was allowed and predicting no change gives 0.44. That supports a large change's direction, and not its size. The other quantities are unchecked. No measured shift was compared for Ac. No measured shift was compared for Ge.", "limits": "There is no silicon channel, gate metal or fixed charge, and the layer was put at the interface by hand. The potentials have no explicit long-range electrostatics. PET-MAD's energies favour large dipoles more than r²SCAN's do, so it probably exaggerates differences between layers. The slab's free faces can set its gap. The melt's height is fixed by an assumed volume for each oxide, which the added thickness mostly repeats.", "note": "This is one small glass. Its step scatters from glass to glass by 0.6 to 1.2 V, depending on the layer, so only the mean of many is a prediction. A state's shares are as the DFT code divides it among the atoms, and another division would give other shares.", "zero_of_the_shifts": "The blank only adds HfO₂ to HfO₂, which should shift nothing, yet its vacuum step lies 0.26 ± 0.05 V from that of the stack with no layer, for an unknown cause. So the zero of these shifts is unsure by about that much, and those from the blank were mostly more negative than the measured ones.", "threshold_shift_of_all_cells_V": {"mean": -0.442, "standard_error": 0.082, "cells": 124, "mean_from_the_stack_with_no_layer": -0.177}, "r2SCAN": {"vacuum_step_hafnia_less_silica_eV": -0.727, "slab_gap_eV": 4.047, "highest_filled_state_shares": {"O": 0.95, "Si": 0.0, "Hf": 0.05, "Ge": 0.0, "Ac": 0.0}, "lowest_empty_state_shares": {"O": 0.62, "Si": 0.11, "Hf": 0.02, "Ge": 0.18, "Ac": 0.07}, "threshold_shift_V": -0.953, "largest_force_left_eV_per_angstrom": 0.116, "dopants": {"Ac": {"effective_coordination_number": 4.82, "oxygen_bond_angstrom": 2.493, "share_of_its_oxygens_on_Si": 0.37, "share_of_its_oxygens_on_Hf": 0.47}, "Ge": {"effective_coordination_number": 3.93, "oxygen_bond_angstrom": 1.744, "share_of_its_oxygens_on_Si": 0.62, "share_of_its_oxygens_on_Hf": 0.06}}, "Si_O_Si_bridges": 39, "oxygens_on_one_Si": 18, "O_O_bonds": 0}, "structure_from_the_learned_potentials": {"cell_angstrom": [10.5, 10.5, 30.0], "elements": "O O Si O O Si O Si Si O O O Si O O O O O O O O O O Si O O O O O Si Si O Si Si O O O O Si O O O O Si Si O Si Si Si O O Si Si O Si O O O Si O O O Si O Si O O Si O O O Si O O Hf O O O Hf O Hf O O O O O O Hf O O Hf O O O O O Hf O Hf O Hf O Hf O Hf Hf O Hf Hf Hf O Hf O O Hf O O Hf O Hf O Hf O O O O O O O O Hf Hf O Hf O O O O Hf O Hf O O O O O O O O Ge O Ge Ge O O Ac Ac O Ac O O Ac O Ge O O", "tags": "1011100100000111101111000110011001011110001000101000001011010010000110101212212112111221121111211222112222122221212121221122122111121112222112121111111111111111111111", "positions_angstrom": [[5.354, 7.412, 14.062], [4.267, 9.809, 9.008], [2.248, 2.757, 10.608], [0.086, 2.164, 16.102], [1.388, 4.367, 15.856], [1.011, 0.326, 6.96], [6.202, 9.382, 7.087], [8.105, 0.196, 12.302], [4.406, 6.244, 7.429], [1.91, 1.123, 5.859], [3.037, 5.492, 7.82], [6.726, 3.792, 5.4], [10.164, 8.204, 6.848], [0.922, 6.738, 10.572], [5.886, 7.924, 16.494], [7.911, 2.292, 14.372], [8.947, 3.404, 11.867], [7.624, 4.59, 7.818], [2.153, 9.557, 10.644], [9.568, 0.899, 12.472], [0.89, 2.326, 11.351], [2.993, 1.443, 10.042], [8.337, 10.475, 8.078], [10.288, 6.881, 9.389], [7.386, 8.302, 9.126], [1.812, 3.862, 9.516], [8.236, 9.393, 11.358], [5.408, 3.419, 7.681], [9.9, 5.67, 8.383], [4.602, 7.614, 15.517], [7.099, 7.327, 17.394], [10.489, 1.35, 7.666], [3.357, 1.663, 6.386], [0.94, 6.781, 12.239], [8.288, 2.269, 6.746], [1.894, 5.502, 12.642], [4.324, 8.507, 11.91], [7.552, 10.132, 13.729], [7.776, 7.989, 10.661], [9.252, 4.658, 5.896], [2.946, 2.609, 7.667], [0.332, 9.541, 6.234], [7.092, 1.36, 11.638], [2.288, 4.052, 7.995], [7.985, 3.82, 6.427], [8.599, 2.178, 9.382], [10.182, 2.413, 12.408], [4.647, 9.438, 7.466], [2.834, 10.426, 9.487], [0.233, 6.815, 6.213], [1.908, 10.267, 8.185], [6.268, 4.406, 8.671], [8.918, 1.454, 7.984], [4.84, 5.424, 6.063], [3.305, 4.749, 12.638], [10.433, 8.205, 8.462], [2.82, 0.216, 13.192], [6.536, 3.848, 10.207], [7.622, 9.087, 7.741], [8.995, 6.975, 10.422], [4.16, 0.255, 6.613], [5.475, 5.844, 8.638], [0.106, 3.512, 15.28], [4.175, 7.852, 7.219], [10.364, 5.351, 6.851], [8.543, 8.26, 6.688], [1.026, 4.237, 6.994], [5.205, 7.284, 12.444], [6.379, 4.3, 15.763], [4.233, 2.712, 5.469], [3.546, 8.841, 15.66], [5.255, 3.833, 6.085], [5.799, 7.658, 20.921], [6.755, 0.759, 24.54], [6.528, 2.489, 20.347], [6.758, 4.259, 24.55], [1.504, 0.757, 24.541], [8.552, 3.615, 17.689], [2.8, 9.5, 24.172], [3.243, 6.224, 18.681], [6.94, 5.806, 20.512], [9.526, 2.507, 22.781], [5.526, 0.779, 21.0], [8.016, 6.287, 16.51], [8.03, 3.927, 20.388], [9.197, 7.759, 24.593], [6.804, 6.006, 22.588], [1.981, 9.338, 16.87], [5.617, 4.36, 20.888], [6.8, 9.509, 22.583], [1.613, 2.474, 20.499], [7.832, 0.956, 19.803], [0.326, 2.65, 18.982], [3.045, 7.705, 20.794], [6.804, 2.516, 22.586], [5.358, 1.506, 14.621], [2.125, 5.845, 16.991], [1.552, 6.003, 22.588], [2.802, 2.503, 24.174], [6.756, 7.76, 24.542], [6.919, 9.78, 20.475], [5.395, 2.21, 18.73], [8.052, 9.506, 24.167], [4.272, 9.502, 22.781], [0.138, 0.757, 23.067], [8.053, 2.505, 24.171], [5.567, 9.51, 18.968], [8.052, 6.006, 24.174], [2.801, 6.001, 24.176], [0.137, 7.756, 23.068], [3.946, 7.753, 24.599], [4.429, 7.741, 19.353], [3.95, 4.252, 24.6], [8.508, 8.658, 20.357], [5.386, 7.754, 23.071], [0.503, 7.754, 20.818], [4.275, 6.004, 22.788], [4.277, 0.615, 18.677], [1.504, 7.753, 24.544], [0.141, 4.256, 23.071], [0.517, 0.64, 20.97], [1.708, 9.524, 20.432], [9.197, 0.754, 24.592], [9.524, 9.507, 22.775], [2.868, 0.882, 20.054], [3.945, 0.748, 24.594], [1.555, 2.513, 22.587], [2.78, 4.08, 20.353], [0.334, 4.349, 20.986], [3.038, 0.7, 17.063], [1.964, 5.867, 20.443], [5.391, 4.256, 23.075], [3.064, 9.149, 18.701], [9.682, 4.309, 19.296], [3.762, 6.303, 15.955], [4.277, 2.506, 22.787], [1.55, 9.504, 22.585], [9.2, 4.254, 24.594], [5.386, 0.754, 23.069], [7.486, 0.304, 16.453], [9.748, 7.805, 19.19], [1.508, 4.256, 24.549], [8.337, 8.372, 17.668], [9.525, 6.006, 22.784], [0.416, 3.017, 13.722], [1.703, 8.096, 12.882], [9.332, 4.527, 15.184], [0.672, 5.803, 18.737], [6.263, 6.636, 18.647], [7.975, 4.506, 16.321], [6.632, 7.306, 11.634], [2.783, 9.304, 12.247], [7.011, 0.915, 14.941], [3.758, 3.952, 13.965], [0.394, 9.905, 15.859], [9.606, 8.087, 15.01], [6.182, 3.666, 13.619], [1.097, 7.436, 16.497], [2.928, 1.755, 14.854], [10.094, 6.821, 13.113], [4.558, 5.77, 12.24], [9.411, 0.909, 17.713], [3.32, 3.531, 11.546], [7.78, 2.721, 10.746], [0.538, 9.4, 18.648], [8.687, 6.123, 19.476]]}, "structure_after_r2SCAN": {"cell_angstrom": [10.5, 10.5, 30.0], "elements": "O O Si O O Si O Si Si O O O Si O O O O O O O O O O Si O O O O O Si Si O Si Si O O O O Si O O O O Si Si O Si Si Si O O Si Si O Si O O O Si O O O Si O Si O O Si O O O Si O O Hf O O O Hf O Hf O O O O O O Hf O O Hf O O O O O Hf O Hf O Hf O Hf O Hf Hf O Hf Hf Hf O Hf O O Hf O O Hf O Hf O Hf O O O O O O O O Hf Hf O Hf O O O O Hf O Hf O O O O O O O O Ge O Ge Ge O O Ac Ac O Ac O O Ac O Ge O O", "tags": "1011100100000111101111000110011001011110001000101000001011010010000110101212212112111221121111211222112222122221212121221122122111121112222112121111111111111111111111", "positions_angstrom": [[5.578, 7.133, 14.018], [4.267, 9.809, 9.008], [2.226, 2.712, 10.586], [0.425, 1.974, 15.958], [1.773, 4.123, 15.798], [1.011, 0.326, 6.96], [6.202, 9.382, 7.087], [8.084, 0.228, 12.33], [4.406, 6.244, 7.429], [1.91, 1.123, 5.859], [3.037, 5.492, 7.82], [6.726, 3.792, 5.4], [10.164, 8.204, 6.848], [0.97, 6.65, 10.496], [6.269, 7.693, 16.438], [8.124, 2.354, 14.545], [8.952, 3.422, 11.872], [7.624, 4.59, 7.818], [2.19, 9.46, 10.648], [9.558, 0.918, 12.45], [0.82, 2.298, 11.233], [2.96, 1.394, 10.026], [8.337, 10.475, 8.078], [10.288, 6.881, 9.389], [7.386, 8.302, 9.126], [1.842, 3.861, 9.514], [8.193, 9.442, 11.354], [5.408, 3.419, 7.681], [9.9, 5.67, 8.383], [4.942, 7.373, 15.523], [7.446, 7.178, 17.431], [10.489, 1.35, 7.666], [3.357, 1.663, 6.386], [0.984, 6.616, 12.152], [8.288, 2.269, 6.746], [2.085, 5.491, 12.577], [4.247, 8.306, 12.032], [7.527, 10.225, 13.749], [7.79, 8.028, 10.661], [9.252, 4.658, 5.896], [2.946, 2.609, 7.667], [0.332, 9.541, 6.234], [7.082, 1.408, 11.671], [2.288, 4.052, 7.995], [7.985, 3.82, 6.427], [8.599, 2.178, 9.382], [10.199, 2.415, 12.38], [4.647, 9.438, 7.466], [2.822, 10.377, 9.504], [0.233, 6.815, 6.213], [1.908, 10.267, 8.185], [6.268, 4.406, 8.671], [8.918, 1.454, 7.984], [4.84, 5.424, 6.063], [3.438, 4.641, 12.582], [10.433, 8.205, 8.462], [2.833, 0.079, 13.226], [6.551, 3.851, 10.189], [7.622, 9.087, 7.741], [9.038, 7.04, 10.443], [4.16, 0.255, 6.613], [5.475, 5.844, 8.638], [0.405, 3.379, 15.231], [4.175, 7.852, 7.219], [10.364, 5.351, 6.851], [8.543, 8.26, 6.688], [1.026, 4.237, 6.994], [5.265, 7.143, 12.42], [6.715, 4.422, 15.856], [4.233, 2.712, 5.469], [3.881, 8.587, 15.644], [5.255, 3.833, 6.085], [6.154, 7.35, 20.927], [7.158, 0.46, 24.528], [6.91, 2.19, 20.334], [7.162, 3.96, 24.538], [1.907, 0.458, 24.529], [8.922, 3.404, 17.641], [3.203, 9.201, 24.16], [3.631, 5.906, 18.717], [7.323, 5.523, 20.496], [9.929, 2.208, 22.769], [5.922, 0.469, 20.99], [8.499, 6.186, 16.642], [8.406, 3.621, 20.337], [9.6, 7.46, 24.581], [7.207, 5.707, 22.577], [2.342, 9.089, 16.899], [6.015, 4.069, 20.884], [7.203, 9.21, 22.571], [1.971, 2.168, 20.473], [8.21, 0.644, 19.783], [0.696, 2.344, 18.944], [3.413, 7.417, 20.812], [7.208, 2.217, 22.575], [5.542, 1.589, 14.722], [2.517, 5.542, 17.023], [1.955, 5.704, 22.577], [3.205, 2.204, 24.163], [7.159, 7.461, 24.53], [7.308, 9.481, 20.443], [5.729, 1.947, 18.752], [8.455, 9.207, 24.155], [4.675, 9.203, 22.769], [0.541, 0.458, 23.055], [8.456, 2.206, 24.159], [5.93, 9.208, 18.963], [8.456, 5.707, 24.162], [3.204, 5.702, 24.164], [0.54, 7.457, 23.056], [4.349, 7.454, 24.587], [4.787, 7.445, 19.37], [4.353, 3.953, 24.589], [8.848, 8.269, 20.521], [5.79, 7.455, 23.059], [0.876, 7.452, 20.818], [4.678, 5.705, 22.776], [4.662, 0.326, 18.656], [1.907, 7.454, 24.532], [0.544, 3.958, 23.059], [0.906, 0.346, 20.972], [2.086, 9.235, 20.418], [9.6, 0.455, 24.58], [9.927, 9.208, 22.764], [3.24, 0.59, 20.029], [4.348, 0.449, 24.582], [1.958, 2.214, 22.576], [3.15, 3.77, 20.346], [0.705, 4.043, 20.969], [3.389, 0.432, 17.081], [2.339, 5.558, 20.432], [5.794, 3.957, 23.063], [3.433, 8.849, 18.704], [10.069, 4.013, 19.263], [4.147, 6.054, 16.015], [4.68, 2.207, 22.776], [1.954, 9.205, 22.573], [9.603, 3.955, 24.583], [5.789, 0.455, 23.057], [7.621, 0.286, 16.532], [10.063, 7.558, 19.254], [1.911, 3.957, 24.537], [8.586, 8.284, 17.842], [9.928, 5.707, 22.773], [0.546, 3.0, 13.624], [1.541, 8.025, 12.847], [9.737, 4.513, 15.272], [1.065, 5.484, 18.713], [6.626, 6.398, 18.638], [8.335, 4.4, 16.354], [6.641, 7.304, 11.562], [2.741, 9.181, 12.286], [7.172, 0.967, 15.042], [3.919, 3.894, 13.917], [0.741, 9.635, 15.924], [10.111, 7.638, 15.025], [6.372, 3.748, 13.715], [1.54, 7.144, 16.516], [3.114, 1.644, 14.916], [10.153, 6.441, 13.002], [4.695, 5.626, 12.116], [9.74, 0.633, 17.599], [3.326, 3.405, 11.536], [7.788, 2.729, 10.749], [0.892, 9.101, 18.674], [9.074, 5.831, 19.477]]}, "run_times": ["melt and quench of 2 cells with the learned potential PET-MAD, 64 runs (166 atoms): 2,563 to 6,130 s each on 4 vCPUs (AMD EPYC, Intel Xeon).", "r²SCAN relaxation, 128 runs (166 atoms): 280 to 3,673 s each on 16 vCPUs (AMD EPYC, Intel Xeon).", "HSE06 single point, 4 runs (166 atoms): 729 to 1,142 s each on 16 vCPUs (AMD EPYC)."]}